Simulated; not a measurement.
{"formula": "Sr6SnGe2", "space_group": "Immm", "property": "band gap", "method": {"name": "HSE06, without phonons or spin–orbit coupling", "program": "dft", "known_error": "In our tests HSE06 closed several narrow gaps, of up to 0.3 eV, and an optical one of 0.75 eV. A zero can also be false where the real crystal has a lower symmetry."}, "caution": "The crystal's structure or ground state is in some doubt; see the notes after the results.", "values": {"band_gap_eV": 0.0}, "structure": {"cell": {"a": 10.429, "b": 10.862, "c": 11.502}, "sites": [["Sr", "8l", 0, 0.195, 0.242], ["Sr", "8m", 0.3165, 0, 0.335], ["Sr", "8n", 0.2807, 0.1778, 0], ["Sn", "2a", 0, 0, 0], ["Sn", "2c", 0.5, 0.5, 0], ["Ge", "4g", 0, 0.3315, 0], ["Ge", "4j", 0.5, 0, 0.1148]], "relaxed_in": "r²SCAN", "starting_structure": "a calculated one from the Alexandria database"}, "ground_state": {"method": "r²SCAN", "program": "dft", "energy_above_hull_meV_per_atom": 85, "band_gap_eV": 0.0, "band_gap_with_spin_orbit_eV": 0.0, "magnetic_order": "ferromagnetic", "kind_of_order_is_decided_in_this_method": false}, "notes_on_the_results": {"notes": ["Neither spin has a gap at the Fermi level in HSE06.", "The remaining notes are on the crystal's structure and ground state.", "The magnetic order is undecided, since a rougher run with opposed spins, which are slight within the atomic spheres, ended near or below parallel spins and wasn't followed up. DFT often gives a metal weak moments that the real one lacks, so this one's may not be real."]}, "run_times": {"this_property": ["HSE06 single point with band energies (18 atoms, 3×3×3 k-mesh, bands at 10 k-points, spin-polarised): 1.9 min on 32 vCPUs (Intel Xeon)."]}}